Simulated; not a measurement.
{"formula": "SnGeS3", "space_group": "P2_1/c", "property": "relaxed structure and ground state", "method": {"name": "r²SCAN+rVV10", "program": "dft", "spin_orbit_shift_from": {"band gap": "r²SCAN+rVV10+SOC", "formation energy": "r²SCAN+rVV10+SOC"}, "in_general": "The crystal is relaxed with density functional theory in a plane-wave PAW code, using r²SCAN+rVV10, with spin. That is r²SCAN, a meta-GGA functional, with the nonlocal rVV10 term for dispersion forces. DFT starts from a learned potential's guess (PET-MAD or PET-OMat) where that lies near the starting structure, and from the starting structure too where the guess goes far. A few collinear magnetic orders are tried wherever a moment survives, and the relaxation keeps the starting symmetry unless such an order lowers it. All this is at 0 K, for perfectly ordered crystals, without zero-point energy, spin–orbit coupling or a Hubbard U."}, "values": {"volume_Å3_per_atom": 24.5, "density_g_per_cm3": 3.9, "formation_energy_eV_per_atom": -0.454, "cohesive_energy_eV_per_atom": 3.8, "band_gap_eV": 1.64, "least_direct_gap_eV": 1.85, "formation_energy_with_spin_orbit_eV_per_atom": -0.448, "band_gap_with_spin_orbit_eV": 1.64, "magnetic_order": "none"}, "structure": {"cell": {"a": 7.312, "b": 10.14, "c": 6.849, "beta": 105.2}, "sites": [["Sn", "4e", 0.1234, 0.0802, 0.2743], ["Ge", "4e", 0.3177, 0.7093, 0.4966], ["S", "4e", 0.0529, 0.6769, 0.9196], ["S", "4e", 0.2225, 0.5054, 0.415], ["S", "4e", 0.4907, 0.2159, 0.6873]], "relaxed_in": "r²SCAN+rVV10", "starting_structure": "a measured one from the Crystallography Open Database", "before_relaxation": {"space_group": "P2_1/c", "cell": {"a": 7.27, "b": 10.197, "c": 6.846, "beta": 105.34}, "sites": [["Sn", "4e", 0.1247, 0.0815, 0.2738], ["Ge", "4e", 0.3189, 0.7084, 0.4967], ["S", "4e", 0.0519, 0.6783, 0.9191], ["S", "4e", 0.2241, 0.5054, 0.4132], ["S", "4e", 0.4874, 0.2158, 0.6856]]}}, "measured": ["Measured at an unlisted temperature: a = 7.270 Å, b = 10.197 Å, c = 6.846 Å and β = 105.34° (Sejkora et al., European Journal of Mineralogy, 2001; COD 9005509). The relaxed volume is 0.1% larger. In the measured cell, the relaxed fractional coordinates put every atom within 0.03 Å of its measured place."], "notes_on_the_results": {"notes": ["Relaxed SnGeS₃: space group P2_1/c, 20 atoms in the primitive cell, 24.50 Å³ per atom, 3.90 g/cm³", "Neighbours: Sn has 5 S at 2.63 to 2.93 Å. Ge has 4 S (1 at 2.20, 1 at 2.21 and 2 at 2.25 Å) [GeS₄ tetrahedron, angles 102 to 120°]. S1 has 1 Ge at 2.20 Å and 3 Sn (1 at 2.88, 1 at 2.90 and 1 at 2.93 Å). S2 has 1 Ge at 2.21 Å and 2 Sn at 2.63 and 2.88 Å. S3 has 2 Ge at 2.25 Å (103° apart). The shortest Ge–Ge distance is 3.52 Å and Sn–Ge 3.52 Å.", "The strongest bonds, judged by their lengths, form layers, and the shortest contact between those is Sn–S at 3.56 Å.", "DFT ends in this structure both from the starting structure and from a learned potential's guess.", "Formation energy: −0.454 eV per atom, from grey Sn (space group Fd-3m), Ge (space group Fd-3m) and orthorhombic S₈ (space group Fddd).", "Magnetism: no moments survive from a start with parallel spins.", "Band gap (r²SCAN+rVV10): 1.64 eV, indirect, from the zone-boundary point k = (0.5, 0, 0) to Γ. The least direct gap is 1.85 eV, at a point near k = (0.28, 0, 0.03). Here k is in the reciprocal axes of the conventional cell.", "Band gap in r²SCAN+rVV10, with spin–orbit coupling: 1.64 eV, against 1.64 eV without it. With it the least direct gap is 1.84 eV.", "In r²SCAN+rVV10 the coupling raises the formation energy by 0.006 eV per atom, to −0.448."]}, "run_times": {"this_calculation": ["r²SCAN+rVV10 single point, 2 runs (20 atoms, 20 k-points, spin-polarised): 9 to 11 s each on 16 vCPUs (AMD EPYC).", "r²SCAN+rVV10 single point (20 atoms, 12 k-points): 7 s on 4 vCPUs (AMD EPYC).", "r²SCAN+rVV10 relaxation, 4 runs (20 atoms): from 10 s (12 k-points, 5 steps) to 22 s (20 k-points, 12 steps) on 16 vCPUs (AMD EPYC), summing to 55 s.", "r²SCAN+rVV10 single point with band energies, 4 runs (20 atoms, 20 k-points): from 7 s (bands at 10 k-points) to 16 s (bands at 78 k-points) on 16 vCPUs (AMD EPYC), summing to 40 s.", "r²SCAN+rVV10+SOC single point with band energies (20 atoms, 12 k-points, bands at 15 k-points): 15 s on 16 vCPUs (AMD EPYC).", "Together these used 35 vCPU-minutes."]}}